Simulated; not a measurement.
{"formula": "ScZnSn", "space_group": "P6_3/mmc", "property": "orbital make-up of the electronic states", "method": {"name": "r²SCAN, with Löwdin's projections of the states", "program": "our DFT code", "known_error": "In our tests on 61 crystals, our DFT code and VASP agreed within 0.05 eV on a centre and 1 point on a share nine times in ten, but another choice of orbitals often changes a share by 10 to 60% of itself, and typically moves a centre by 0.1 eV, or by 0.3 for an early metal's d and 0.7 for a metal's p."}, "notes": ["Our DFT code projects the states on free atoms' orbitals, made orthogonal by Löwdin's method, and our own script averages over energy, so counts and shares are approximate.", "A shell's centre is the mean energy of the middle 80% of its filled states, over all its element's atoms, and its marks are the means around their 10% and 90% points. Its count includes its share of the bonds, so a formally empty shell has one too.", "In our tests against measurement (in arXiv:1505.05245 and arXiv:2007.11150), r²SCAN put the d states of Zn and Cd 1.6 to 3.2 eV too high.", "Energies are from the Fermi level, and states are counted down to −17 eV. A shell may have gaps between its marks, so its centre is a mean and needn't be a level. Weight in a distant band can pull a mark far out, and the centre too.", "Densities of states are of both spins, and are converged to about 5%, except beside narrow peaks and in dips. Those at the Fermi level are averaged over about 0.1 eV, so beside a steep edge they take in its tail.", "The rest of the states lies in shells that aren't named, such as most elements' outer s, or in no orbital, as between the atoms. Most metals' empty p shells aren't projected on, so their neighbours' counts and shares take in part of that weight.", "The d shell of Sc is wide enough to take in part of the neighbours' states, so its weight in the filled states and at the Fermi level can be too high.", "These states are calculated without spin–orbit coupling, which would split Sn 5p."], "caution": "The crystal's structure or ground state is in some doubt; see the notes after the results.", "structure": {"cell": {"a": 4.559, "c": 6.597}, "sites": [["Sc", "2a", 0, 0, 0], ["Zn", "2c", "1/3", "2/3", 0.25], ["Sn", "2d", "1/3", "2/3", 0.75]], "relaxed_in": "r²SCAN", "starting_structure": "a calculated one from the Alexandria database"}, "values": {"filled_shells": {"Sc 3d": {"electrons_per_atom": 2.1, "centre_eV": -1.93, "lower_mark_eV": -6.1, "upper_mark_eV": -0.2}, "Zn 3d": {"electrons_per_atom": 9.9, "centre_eV": -8.1, "lower_mark_eV": -8.4, "upper_mark_eV": -7.8}, "Sn 5s": {"electrons_per_atom": 1.5, "centre_eV": -8.45, "lower_mark_eV": -10.1, "upper_mark_eV": -4.5}, "Sn 5p": {"electrons_per_atom": 3.6, "centre_eV": -3.37, "lower_mark_eV": -6.6, "upper_mark_eV": -1.3}}, "states_at_the_fermi_level_per_eV_per_atom": 0.44, "mean_states_per_eV_per_atom_in_ranges_from_the_fermi_level": {"−1.5 to 0 eV": 0.42, "−0.3 to 0 eV": 0.46, "0 to 0.3 eV": 0.38, "0 to 1.5 eV": 0.71}, "shares_at_the_fermi_level_percent": {"Sc 3d": 67, "Sn 5p": 9, "Sn 5s": 2, "Zn 3d": 1, "the rest": 21}, "states_at_the_fermi_level_per_eV_per_atom_of_its_element": {"Sc 3d": 0.89, "Zn 3d": 0.008, "Sn 5s": 0.024, "Sn 5p": 0.12}}, "ground_state": {"method": "r²SCAN", "program": "our DFT code", "energy_above_hull_meV_per_atom": 52, "magnetic_order": "none"}, "notes_on_the_results": {"notes": ["Within 1.5 eV of the Fermi level the density of states, per eV and atom and averaged over about 0.1 eV, is highest (1.37) at the upper end of that range. Within 1.5 eV of the Fermi level it is lowest (0.32) at +0.30 eV.", "The remaining notes are on the crystal's structure and ground state.", "The crystal lies 52 meV per atom above another structure of this formula, one built by analogy with a form of LuZnSn, in space group P6_3/mmc too but with its atoms arranged differently."]}, "run_times": {"this_property": ["Our DFT code, r²SCAN single point with density of states (6 atoms, 486 k-points, 2,890-point k-mesh for the density of states): 59 s on 4 vCPUs (Intel Xeon)."]}}